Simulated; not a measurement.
{"formula": "NbNiIn", "space_group": "I4mm", "property": "optical response and colour of a metal", "method": {"name": "r²SCAN", "program": "dft", "known_error": "In our tests on 21 metals, its reflectance near 633 nm missed the measured one by 4 percentage points in the median, but by 19 to 28 in copper, TiN and AuAl₂, and in an earlier test by 38 in VN."}, "notes": ["The spectrum is that of independent particles, without local fields or spin–orbit coupling. The free electrons' damping isn't calculated, but taken as 0.1 eV. The transitions between bands are smeared by 0.1 eV, and their lifetimes, which would smooth peaks and dips, are left out.", "A reflectance is a flat surface's at normal incidence, and the colour is that of its mirror reflection in daylight. They and ε are means over polarisations. The film is free-standing and has that mean ε, and the sunlight is AM1.5G. The sphere is far smaller than the wavelength, and a value for a range is a mean over photon energy. The dip is the lowest clear local minimum from 390 to 750 nm, and its place is only rough.", "The lowest plasmon is taken as the first energy at which ε₁ rises through zero with an ε₂ under 2, or under 5 if that zero is sharp. The strongest peak of energy loss can lie far higher. Over 8 eV ε₁ often grazes zero, so the plasmon can be many eV wide, and another zero could have counted. Its energy hasn't been tested against measurement."], "values": {"unscreened_plasma_energy_of_free_electrons_eV": 4.22, "least_unscreened_plasma_energy_over_polarisations_eV": 4.16, "polarisation_of_plasmon_and_onset": "none, as they are those of the mean ε", "lowest_plasmon_eV": 14.6, "interband_onset_eV": null, "reflectance_percent": {"450 nm": 50, "550 nm": 56, "633 nm": 50, "650 nm": 49}, "permittivity_at_633_nm": {"ε1": 13, "ε2": 22}, "dip_in_reflectance": {"wavelength_nm": 690, "reflectance_percent": 48}, "interband_ε2": {"0.5 eV": 41, "0.75 eV": 23, "1 eV": 23, "1.25 eV": 27, "1.5 eV": 21, "2 eV": 23, "3 eV": 20, "5 eV": 11}, "colour_CIELAB": {"L*": 78, "a*": -3, "b*": 3, "C*": 5}, "sunlight_absorbed_by_an_opaque_piece_percent": 46, "daylight_through_a_10_nm_film_percent": 17, "width_of_hyperbolic_range_eV": 0.0, "absorption_of_a_small_sphere_in_water_um2_per_um3": {"400 to 700 nm": 10, "700 to 1350 nm": 5.1}, "mean_interband_ε2_from_800_to_2500_nm": 26}, "structure": {"cell": {"a": 2.97, "c": 11.041}, "sites": [["Nb", "2a", 0, 0, 0], ["Ni", "2a", 0, 0, 0.3564], ["In", "2a", 0, 0, 0.7003]], "relaxed_in": "r²SCAN", "starting_structure": "a calculated one from the Materials Project"}, "ground_state": {"method": "r²SCAN", "program": "dft", "energy_above_hull_meV_per_atom": 116, "magnetic_order": "none"}, "notes_on_the_results": {"notes": ["The free electrons' plasma energy is 4.22 eV (4.2 across c and 4.3 along c). The mean ε₁ first rises through zero at 0.87 eV, but with an ε₂ of 24 that is too damped to count as a plasmon. The lowest zero that is sharp, or has little loss, is the plasmon at 14.60 eV.", "Up to 8 eV, the mean ε₂ of the transitions between bands has local peaks of 28 at 1.2 eV and 28 at 2.2 eV. It is already over 1 at 0.3 eV, the lowest energy that is looked at, so no onset is given. A clear window, in which it stays under 1 just above the plasmon, is looked for only where the plasmon lies under 5 eV.", "At 633 nm, depending on the polarisation, it reflects 52% across c and 46% along c, a contrast of 6 points.", "The absorption of a small sphere of it in water has no strong, clear peak between 0.5 and 5 eV, but rises to 47 μm² per μm³ by 5 eV. The sphere's plasmon needs ε₁ near −3.5 and a small ε₂.", "From 3.24 eV to 4.32 eV, ε₁ is negative for one polarisation and positive for another, and that is the widest of several such stretches. But to count as hyperbolic it has to be larger in size than ε₂ in both, and no such range is 0.05 eV wide. Within that stretch it comes nearest at 3.95 eV, where ε is −1.8 + 14i across c and 1.8 + 14i along c."]}, "run_times": {"this_property": ["r²SCAN single point with independent-particle optics (3 atoms, 1,200 k-points, 300-point k-mesh for the optics, 49 bands, k·p interpolation between the k-points): 24 s on 4 vCPUs (Intel Xeon)."]}}